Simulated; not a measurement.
{"material": "amorphous Hf₇₆Sc₁₈Zr₆ oxide", "family": "amorphous high-κ oxides", "design": {"base": "Hf", "second": "Zr", "second_percent": 6, "third": "Sc", "third_percent": 18, "fourth": null, "fourth_percent": 0, "nitrogen": 0}, "nominal_atomic_percent": {"Hf": 26.12, "O": 65.64, "Sc": 6.19, "Zr": 2.06}, "method": "One cell of this glass, which learned potentials quenched from the melt and DFT then relaxed. One cell's values scatter about the glass's. Springs kept the hot anions from pairing. So fast a quench leaves more disorder than a real glass has, and the composition may really crystallise or unmix. VASP then calculated the cells in r²SCAN+rVV10 at one k-point, without spin. A cell counts as relaxed if no force is over 0.15 eV/Å. A learned potential proposes how the ions follow a strain or a field, and directions in which it slides are pinned. That can leave one cell's modulus a fifth too high. The moduli are Voigt's averages, an upper bound. Neighbours are counted within 1.32 times the cation's usual distance to its three nearest anions, and their means are over the cations. The mean bond length averages each kind of bond's median. The formation energy is from the elements' crystals and molecules, whose runs had their own cutoff and k-meshes, with no correction. The electrons' responses are plain r²SCAN's. The spectrum is of independent electrons on a finer mesh, with the empty bands raised by HSE06's shift. Tauc's line is fitted where α is 30,000 to 200,000 per cm, and no gap is given where it ends well below the cells' lowest transitions. The index is at 633 nm, from ε∞ in a finite field, with that spectrum's dispersion.", "check_against_measurements": {"summary": "Against measurements on dense films and bulk glasses of oxides and oxynitrides, this method's mean error, and its root-mean-square error in a change, were: density 1% low and 5% (45 cases); Young's modulus 18% low and 21% (29 cases); index 1% high and 3% (34 cases); dielectric constant κ 3% low and 37% (76 cases); Tauc gap 13% low and 23% (31 cases, and 1 with no value). Over amorphous materials of all sorts, they were 1% high and 2% for 50 bond lengths, and 1% high and 13% for 53 coordination numbers. No formation energy or thermal conductivity was compared.", "properties": {"density": {"bar": "met", "least_change_taken_as_resolved": "12%"}, "Young's modulus": {"bar": "missed, with an error in a change of 21% (23% among films), against a bar of 11% and 64% for predicting no change", "least_change_taken_as_resolved": "26%"}, "refractive index": {"bar": "missed, with an error in a change of 4.1% among films, against a bar of 3.5% and 19% for predicting no change", "least_change_taken_as_resolved": "7%"}, "dielectric constant κ": {"bar": "missed, with an error in a change of 37% (45% among films), against a bar of 15% and 90% for predicting no change", "least_change_taken_as_resolved": "57%"}, "Tauc gap": {"bar": "missed, with an error in a change of 23%, against a bar of 9% and 39% for predicting no change", "least_change_taken_as_resolved": "26%"}, "mean bond length": {"bar": "missed, with an error in a change of 2.7% among films, against a bar of 2% and 22% for predicting no change", "least_change_taken_as_resolved": "4%"}, "mean coordination number": {"bar": "missed, with an error in a change of 13% (15% among films), against a bar of 10% and 69% for predicting no change", "least_change_taken_as_resolved": "17%"}}}, "atoms_in_the_cell": {"Hf": 26, "O": 65, "Sc": 6, "Zr": 2}, "density_g_per_cm3": 8.782, "youngs_modulus_gpa": 125.4, "mean_coordination": 6.529, "mean_bond_length_angstrom": 2.118, "formation_energy_ev_per_atom": -3.742, "static_dielectric_constant": 22.404, "refractive_index": 2.146, "tauc_gap_ev": 5.274, "bulk_modulus_gpa": 135.881, "shear_modulus_gpa": 46.576, "electronic_dielectric_constant": 4.467, "hse06_gap_between_levels_at_gamma_ev": 4.934, "failures": [], "structure_from_the_learned_potential": {"cubic_cell_side_angstrom": 10.537, "positions_angstrom": {"Hf": [[4.879, 9.787, 4.492], [7.535, 1.173, 4.925], [2.823, 0.459, 9.847], [5.661, 8.524, 7.949], [8.917, 10.036, 7.314], [8.554, 4.369, 5.85], [9.888, 6.832, 7.206], [2.229, 0.955, 6.222], [8.107, 4.639, 9.628], [5.916, 9.583, 0.764], [3.113, 4.513, 1.932], [8.416, 1.307, 0.071], [7.829, 7.939, 4.719], [0.528, 3.361, 0.552], [3.272, 8.043, 2.205], [4.027, 6.458, 9.928], [0.322, 9.108, 4.492], [5.543, 1.404, 8.212], [10.458, 2.43, 7.83], [0.316, 10.001, 1.336], [10.255, 6.584, 2.616], [8.428, 7.897, 10.329], [5.72, 2.893, 0.79], [5.279, 3.315, 4.083], [5.48, 5.191, 7.359], [2.89, 7.874, 6.676]], "O": [[2.631, 6.064, 5.763], [10.361, 4.841, 6.745], [9.951, 4.779, 1.465], [8.286, 6.045, 3.137], [0.478, 0.624, 7.167], [3.522, 8.168, 4.305], [10.24, 1.532, 0.955], [6.989, 9.107, 9.49], [8.226, 6.34, 5.971], [4.592, 9.638, 2.405], [6.543, 0.956, 1.066], [4.161, 2.163, 10.073], [9.353, 0.138, 5.21], [1.245, 7.196, 7.756], [9.746, 3.486, 9.446], [4.752, 4.737, 0.384], [0.608, 0.3, 3.276], [7.317, 8.699, 6.797], [9.915, 4.052, 4.214], [4.815, 7.845, 0.65], [2.402, 7.094, 0.467], [6.92, 9.817, 4.38], [1.624, 3.063, 2.2], [9.698, 8.502, 6.076], [2.196, 4.404, 10.499], [5.865, 6.621, 8.836], [6.737, 2.41, 9.451], [0.301, 6.725, 4.65], [1.585, 5.605, 2.845], [3.251, 0.472, 4.52], [4.834, 10.284, 9.476], [9.202, 2.427, 6.244], [4.233, 2.642, 2.266], [4.54, 9.563, 6.527], [1.776, 9.408, 5.946], [7.23, 8.298, 1.498], [6.088, 7.35, 3.97], [7.853, 3.294, 0.786], [8.972, 9.952, 0.568], [7.263, 3.287, 4.75], [1.498, 2.049, 9.547], [9.091, 0.988, 8.756], [3.385, 1.126, 7.862], [1.566, 2.354, 4.813], [9.24, 6.23, 9.074], [7.412, 4.477, 7.715], [4.9, 7.055, 6.537], [4.199, 6.245, 2.517], [7.024, 0.785, 6.98], [4.86, 3.187, 7.561], [1.764, 3.058, 7.179], [8.536, 1.852, 3.22], [1.287, 8.494, 2.625], [3.545, 8.059, 8.615], [6.248, 4.181, 2.519], [2.403, 0.317, 1.278], [3.627, 5.27, 8.304], [5.516, 4.844, 5.411], [5.534, 1.382, 4.54], [9.584, 8.593, 8.63], [9.31, 8.427, 3.366], [7.518, 6.058, 0.375], [10.237, 7.719, 0.784], [1.259, 9.685, 10.002], [3.416, 4.263, 4.056]], "Sc": [[10.229, 1.88, 4.278], [1.017, 7.782, 9.671], [4.367, 6.284, 4.602], [6.439, 6.487, 2.082], [8.369, 3.925, 2.701], [2.523, 1.431, 2.949]], "Zr": [[3.031, 3.363, 8.721], [1.363, 4.841, 4.825]]}}, "structure_relaxed_by_dft": {"cubic_cell_side_angstrom": 10.506, "positions_angstrom": {"Hf": [[4.894, 9.751, 4.478], [7.536, 1.169, 4.918], [2.792, 0.437, 9.795], [5.662, 8.502, 7.913], [8.9, 10.013, 7.291], [8.514, 4.35, 5.828], [9.857, 6.804, 7.167], [2.222, 0.962, 6.2], [8.072, 4.627, 9.606], [5.905, 9.567, 0.765], [3.098, 4.501, 1.927], [8.396, 1.318, 0.074], [7.819, 7.894, 4.681], [0.528, 3.348, 0.553], [3.254, 8.036, 2.207], [4.026, 6.455, 9.895], [0.32, 9.108, 4.482], [5.519, 1.394, 8.199], [10.414, 2.441, 7.797], [0.298, 9.953, 1.325], [10.237, 6.566, 2.632], [8.397, 7.87, 10.302], [5.699, 2.886, 0.791], [5.264, 3.291, 4.072], [5.466, 5.174, 7.329], [2.886, 7.854, 6.648]], "O": [[2.621, 6.039, 5.749], [10.307, 4.783, 6.758], [9.915, 4.778, 1.46], [8.244, 6.056, 3.168], [0.468, 0.628, 7.144], [3.491, 8.145, 4.299], [10.217, 1.517, 0.958], [6.97, 9.086, 9.458], [8.183, 6.317, 5.972], [4.578, 9.63, 2.402], [6.528, 0.965, 1.065], [4.15, 2.155, 10.036], [9.362, 0.146, 5.165], [1.243, 7.175, 7.721], [9.702, 3.462, 9.431], [4.74, 4.728, 0.381], [0.631, 0.31, 3.249], [7.305, 8.655, 6.769], [9.878, 4.049, 4.192], [4.829, 7.809, 0.675], [2.399, 7.085, 0.471], [6.939, 9.784, 4.375], [1.618, 3.043, 2.202], [9.662, 8.48, 6.043], [2.186, 4.396, 10.474], [5.869, 6.596, 8.812], [6.723, 2.417, 9.423], [0.272, 6.679, 4.671], [1.581, 5.581, 2.851], [3.254, 0.474, 4.516], [4.82, 10.256, 9.463], [9.154, 2.399, 6.201], [4.222, 2.625, 2.261], [4.533, 9.536, 6.503], [1.769, 9.39, 5.933], [7.221, 8.287, 1.506], [6.034, 7.375, 3.955], [7.824, 3.298, 0.792], [8.927, 9.922, 0.552], [7.229, 3.269, 4.729], [1.485, 2.047, 9.518], [9.069, 0.989, 8.728], [3.371, 1.116, 7.841], [1.562, 2.364, 4.794], [9.23, 6.2, 9.053], [7.389, 4.449, 7.687], [4.884, 7.034, 6.518], [4.169, 6.227, 2.511], [7.006, 0.762, 6.974], [4.845, 3.169, 7.523], [1.768, 3.048, 7.148], [8.504, 1.861, 3.188], [1.273, 8.451, 2.631], [3.547, 8.049, 8.592], [6.215, 4.18, 2.515], [2.405, 0.272, 1.261], [3.624, 5.261, 8.282], [5.51, 4.831, 5.387], [5.531, 1.355, 4.519], [9.552, 8.55, 8.592], [9.301, 8.415, 3.339], [7.487, 6.043, 0.391], [10.204, 7.707, 0.789], [1.227, 9.644, 9.955], [3.407, 4.242, 4.049]], "Sc": [[10.207, 1.893, 4.216], [0.991, 7.734, 9.638], [4.347, 6.261, 4.587], [6.377, 6.491, 2.055], [8.329, 3.944, 2.691], [2.534, 1.4, 2.925]], "Zr": [[3.027, 3.354, 8.697], [1.372, 4.783, 4.828]]}}, "run_times": ["melt and quench on the learned potential PET-MAD-S 1.6 (with VASP's single points, to correct its pressure), 6 runs (99 atoms): 7,418 to 11,826 s each on 4 vCPUs (AMD EPYC).", "r²SCAN+rVV10 relaxation in VASP, 6 runs (99 atoms): 597 to 2,072 s each on 16 vCPUs (AMD EPYC, Intel Xeon).", "r²SCAN response to a field in VASP, 4 runs (99 atoms): 1,977 to 2,733 s each on 16 vCPUs (AMD EPYC).", "r²SCAN+rVV10 force constants in VASP, 4 runs (99 atoms): 685 to 1,197 s each on 16 vCPUs (AMD EPYC, Intel Xeon).", "r²SCAN+rVV10 elastic constants in VASP, 6 runs (99 atoms): 1,379 to 2,076 s each on 16 vCPUs (AMD EPYC, Intel Xeon).", "HSE06 levels in VASP, 4 runs (99 atoms): 198 to 399 s each on 16 vCPUs (AMD EPYC, Intel Xeon).", "r²SCAN optical spectrum in VASP, 4 runs (99 atoms): 641 to 1,258 s each on 16 vCPUs (AMD EPYC, Intel Xeon)."]}